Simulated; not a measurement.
{"molecule": "Ta(NEt)F3", "what": "How (ethylimido)trifluorotantalum ionises, takes up an electron and breaks into ions, in the gas", "formula": "C2H5F3NTa", "ligands": {"NEt": "ethylimido"}, "about": "Each species is calculated as one molecule in vacuum, in its lowest form found. Molecules are chosen to fill series, and some have never been made.", "series": ["The ions of TaF3X (X doubly bound), in the gas", "The ions of Ta(NEt)X3, in the gas", "Ions by the loss of X from TaF3X (X doubly bound), in the gas", "Ions by the loss of NEt from Ta(NEt)X3, in the gas", "Ions by the loss of F from TaF3X (X doubly bound), in the gas", "Ions by the loss of X from Ta(NEt)X3, in the gas"], "method": {"program": "PySCF 2.15.1, with density fitting. Our own code converges most of its orbitals, by direct minimisation, moves the atoms, and does some of its sums in a faster order.", "structures": "Relaxed in ωB97X-D3(BJ) and def2-TZVP (def2-SVP on C and H past 12 atoms), with core potentials beyond Kr, and with diffuse s and p functions for an anion. Differences of its forces gave the harmonic vibrations. Hirshfeld's charges and spins rest on spherical, spin-restricted Hartree–Fock atoms in their ground configurations, with fractional fillings.", "search": "A neutral's shapes, conformers and spins were searched with the learned potential OrbMol-v2, and then with DFT. Each ion was relaxed in its likely spins, first in def2-SVP, from the neutral's structure, from forms that the potential proposed and, with up to 8 atoms, from stretched and bent ones. It's the lowest form that any start reached, even if its bonds changed. Other isomers weren't searched for, and may lie lower. For NEt⁺, a low form with other bonds that the search had passed over was then tried in ωB97M-V. Whatever its spin, such a further form is given only if, with the shared terms, it's over 0.05 eV below the first in ωB97M-V, and below it in another functional too.", "energies": "Differences of single points on those structures, with all electrons and scalar relativity (X2C), in x2c-TZVPPall with diffuse s, p and d functions (on H, x2c-TZVPall with a diffuse s). Each electronic state is the lowest found in ωB97X-D3(BJ), and the other methods start from it. Open shells are unrestricted, and so is a singlet where that was found to lower it. The main method is ωB97M-V, whose VV10 term is added after convergence, and B2GP-PLYP is a double hybrid. Each species has the spin that is lowest in ωB97M-V, unless all three other functionals put another lower. PBE0, and r²SCAN more so, tend to spread a hole or an extra electron too widely, which makes such ions too stable. An anion counts only if it holds its electron, in ωB97M-V and at its own structure, since the energy of one that doesn't depends on the basis.", "CCSD(T)": "On BHandHLYP's determinant of the same state, in x2c-QZVPPall with diffuse s to f functions (on H, x2c-TZVPPall with diffuse s and p). The empty orbitals are cut to the natural ones with fillings over about 10⁻⁴, and MP2 adds the rest. The valence is correlated, with the outer core of groups 1 to 12 and the filled d shell of groups 13 and 14. It isn't extrapolated to a complete basis.", "shared_terms": "Every method's value includes the same spin–orbit shift, from two-component X2C with Boettger's screening, in a split-valence basis, with 30% exact and 70% non-collinear Slater exchange, whose spin part is scaled where a transition metal's spin would otherwise change. In tests that scaling itself lowered a state by up to 0.14 eV (2% of an ionisation energy), and which states had it isn't recorded. The shift can also miss much of a degenerate level's lowering, which matters most in small radicals of heavy metals. Adiabatic values and thresholds are for 0 K, with the same unscaled zero-point energies. Vertical ones have none. An affinity is positive where the anion lies below the neutral.", "neutrals_whose_search_was_refined_in_PBE0-D3(BJ)_in_dft": ["Ta(NEt)F3", "TaF3", "Ta(NEt)F2"]}, "checks_against_measurements": ["On 24 measured vertical ionisation energies of transition metals' compounds (d⁰ and d¹⁰ halides and oxides, metallocenes and two carbonyls), ωB97M-V is off by a mean of 0.22 eV (2.3%), which passes the limit of 5% that was set beforehand, as do its trends. It had no case like this one, so this counts as unchecked.", "On 23 measured adiabatic ionisation energies of transition metals' compounds (small oxides, carbonyls, Cp compounds and three monofluorides), ωB97M-V is off by a mean of 0.22 eV (2.9%), which passes the limit of 5% that was set beforehand, as do its trends. It had no case like this one, so this counts as unchecked.", "On 36 measured adiabatic electron affinities of transition metals' compounds (mostly oxides and carbonyls, with only two halides), ωB97M-V is off by a mean of 0.20 eV (9.8%), which passes the limit of 12% that was set beforehand, as do its trends. It had no case like this one, so this counts as unchecked.", "On 14 measured vertical detachment energies (two thirds of them of metal halides' closed-shell anions), ωB97M-V is off by a mean of 0.13 eV (2.7%), but that is too few to judge. It gave no value for 1 more. Its mean signed error is -2.0%, and its largest is 0.22 eV. Its differences between related molecules are 17% off, and 5 of the 5 that are clearly not zero have the right sign. The other methods' mean errors are PBE0-D3(BJ) 11.1% on 14, r²SCAN-D4 15.0% on 14, B2GP-PLYP-D3(BJ) 5.4% on 14, CCSD(T) 1.2% on 14.", "On 16 measured thresholds of dissociative ionisation (of halomethanes, three hydrides and three carbonyls), ωB97M-V is off by a mean of 0.25 eV (2.1%), which passes the limit of 3% that was set beforehand, as do its trends. It had no case like this one, so this counts as unchecked.", "Vertical affinities and the other thresholds have no check of their own."], "check_of_the_search": "120 of these molecules, of up to 25 atoms, were drawn at random and calculated again from other starts, with twice the search. Of 63 main-group ones, 59 kept their ionisation energies and adiabatic affinity within 0.05 eV (about 0.5% of an ionisation energy), and in 1 a value changed by over 0.2 eV or only one search found the ion. Of 57 with a transition metal, 54 kept their ionisation energies and adiabatic affinity within 0.05 eV (about 0.5% of an ionisation energy), and in none a value changed by over 0.2 eV or only one search found the ion.", "check_in_a_second_code": "Psi4 1.11 repeated ωB97M-V's single points for 56 small molecules drawn at random, from its own first guess and with no search for the electronic state. Of 99 adiabatic ionisation energies and affinities, 88 agree within 0.02 eV (about 0.2% of an ionisation energy, or 1% of an affinity), and 9 differ by over 0.1 eV. In 8 of those Psi4's total energies are the higher, as they would be if it stopped in a higher state. The median difference is 0.3 meV. ", "doubts": ["Some of these results are doubtful; see the notes after them."], "ionisation": {"vertical_ionisation_energy": {"eV": {"ωB97M-V": 9.9, "PBE0-D3(BJ)": 9.79, "r²SCAN-D4": 9.64, "B2GP-PLYP-D3(BJ)": 10.15, "CCSD(T)": 10.21}, "agreement": "They agree on its sign, and span 0.57 eV (6% of ωB97M-V's).", "of_which_eV": {"spin–orbit": -0.02}}, "adiabatic_ionisation_energy": {"eV": {"ωB97M-V": 9.27, "PBE0-D3(BJ)": 9.14, "r²SCAN-D4": 9.0, "B2GP-PLYP-D3(BJ)": 9.49, "CCSD(T)": 9.55}, "agreement": "They agree on its sign, and span 0.55 eV (6% of ωB97M-V's).", "of_which_eV": {"zero-point": -0.08, "spin–orbit": -0.02}}, "the_ion's_relaxation_from_the_neutral's_structure_in_ωB97M-V_eV": -0.56, "the_orbital_that_is_emptied_in_ωB97M-V": {"percent_on": {"N 2p": 55, "Ta 5d": 18, "H 1s": 12, "F 2p": 7, "C 2p": 6}, "rms_radius_Å": 1.6, "without_that_electron_it_is_a": "doublet"}}, "attachment": {"adiabatic_electron_affinity": {"eV": {"ωB97M-V": 0.64, "PBE0-D3(BJ)": 0.58, "r²SCAN-D4": 0.6, "B2GP-PLYP-D3(BJ)": 0.52, "CCSD(T)": 0.61}, "agreement": "They agree on its sign, and span 0.12 eV (19% of ωB97M-V's).", "of_which_eV": {"zero-point": 0.06, "spin–orbit": -0.03}}, "anion's_vertical_detachment_energy": {"eV": {"ωB97M-V": 2.04, "PBE0-D3(BJ)": 2.03, "r²SCAN-D4": 2.0, "B2GP-PLYP-D3(BJ)": 1.88, "CCSD(T)": 1.94}, "agreement": "They agree on its sign, and span 0.16 eV (8% of ωB97M-V's).", "of_which_eV": {"spin–orbit": 0.01}}, "the_extra_electron's_orbital_in_the_relaxed_anion_in_ωB97M-V": {"percent_on": {"Ta 5d": 55, "Ta 6s": 28, "F 2p": 7, "beyond the free atoms' filled and partly filled shells": 5}, "rms_radius_Å": 1.7, "without_that_electron_it_is_a": "singlet"}, "notes": ["At the neutral's structure, Ta(NEt)F3⁻ isn't bound in these calculations, so no vertical affinity is given."]}, "breaking": {"a_threshold_is": "The least energy that an electron has to bring, for two parts at rest in their lowest forms. An ion can appear later than that, since no barrier or rate of breaking is calculated, and attachment happens only at the molecule's resonances, which aren't calculated either. A negative threshold means that the step gives out energy. To break a bond into neutrals or an ion pair, an electron usually has to excite the molecule first, which can take several eV more than the energy given. Only the breaks that are listed were calculated, and another, such as one within a ligand or the loss of H2 or HX, may need less.", "breaks": [{"parts": [{"species": "TaF3", "name": "tantalum trifluoride", "spins": {"TaF3": "singlet", "TaF3⁺": "doublet", "TaF3⁻": "doublet"}, "in_ωB97M-V_eV": {"adiabatic ionisation energy": 8.29, "adiabatic electron affinity": 0.69}}, {"species": "NEt", "name": "ethylnitrene", "spins": {"NEt": "triplet", "NEt⁺": "doublet", "NEt⁻": "doublet"}, "in_ωB97M-V_eV": {"adiabatic ionisation energy, to NEt⁺ (rearranged)": 6.88, "adiabatic electron affinity": 0.22}, "notes": ["NEt⁺ has 1 stretched or broken C–C bond (2.59 Å) and 1 new C–N contact at a bonding distance (1.42 Å).", "In the search's def2-SVP, the lowest form with the neutral's bonds is a quartet 4.5 eV higher, which may not be a minimum."]}], "thresholds": [{"bond dissociation energy at 0 K": "Ta(NEt)F3 → TaF3 + NEt", "eV": {"ωB97M-V": 5.63, "PBE0-D3(BJ)": 5.79, "r²SCAN-D4": 5.85, "B2GP-PLYP-D3(BJ)": 6.03, "CCSD(T)": 5.86}, "agreement": "They agree on its sign, and span 0.40 eV (7% of ωB97M-V's).", "of_which_eV": {"zero-point": -0.15, "spin–orbit": 0.0}}, {"dissociative ionisation": "e⁻ + Ta(NEt)F3 → TaF3⁺ + NEt + 2 e⁻", "eV": {"ωB97M-V": 13.91, "PBE0-D3(BJ)": 13.89, "r²SCAN-D4": 13.83, "B2GP-PLYP-D3(BJ)": 14.22, "CCSD(T)": 14.13}, "agreement": "They agree on its sign, and span 0.39 eV (3% of ωB97M-V's).", "of_which_eV": {"zero-point": -0.14, "spin–orbit": 0.04}, "dissociation_energy_of_Ta(NEt)F3⁺_into_these_in_ωB97M-V_eV": 4.65}, {"dissociative ionisation": "e⁻ + Ta(NEt)F3 → TaF3 + NEt⁺ (rearranged) + 2 e⁻", "eV": {"ωB97M-V": 12.51, "PBE0-D3(BJ)": 12.68, "r²SCAN-D4": 12.71, "B2GP-PLYP-D3(BJ)": 12.93, "CCSD(T)": 12.81}, "agreement": "They agree on its sign, and span 0.42 eV (3% of ωB97M-V's).", "of_which_eV": {"zero-point": -0.17, "spin–orbit": 0.0}, "dissociation_energy_of_Ta(NEt)F3⁺_into_these_in_ωB97M-V_eV": 3.24}, {"dissociative attachment": "e⁻ + Ta(NEt)F3 → TaF3⁻ + NEt", "eV": {"ωB97M-V": 4.93, "PBE0-D3(BJ)": 5.05, "r²SCAN-D4": 5.09, "B2GP-PLYP-D3(BJ)": 5.3, "CCSD(T)": 5.1}, "agreement": "They agree on its sign, and span 0.37 eV (8% of ωB97M-V's).", "of_which_eV": {"zero-point": -0.18, "spin–orbit": 0.03}, "dissociation_energy_of_Ta(NEt)F3⁻_into_these_in_ωB97M-V_eV": 5.58}, {"dissociative attachment": "e⁻ + Ta(NEt)F3 → TaF3 + NEt⁻", "eV": {"ωB97M-V": 5.41, "PBE0-D3(BJ)": 5.6, "r²SCAN-D4": 5.56, "B2GP-PLYP-D3(BJ)": 5.83, "CCSD(T)": 5.65}, "agreement": "They agree on its sign, and span 0.42 eV (8% of ωB97M-V's).", "of_which_eV": {"zero-point": -0.24, "spin–orbit": 0.0}, "dissociation_energy_of_Ta(NEt)F3⁻_into_these_in_ωB97M-V_eV": 6.05}, {"ion pair": "e⁻ + Ta(NEt)F3 → TaF3⁻ + NEt⁺ (rearranged) + e⁻", "eV": {"ωB97M-V": 11.81, "PBE0-D3(BJ)": 11.94, "r²SCAN-D4": 11.95, "B2GP-PLYP-D3(BJ)": 12.2, "CCSD(T)": 12.04}, "agreement": "They agree on its sign, and span 0.39 eV (3% of ωB97M-V's).", "of_which_eV": {"zero-point": -0.2, "spin–orbit": 0.03}}]}, {"parts": [{"species": "Ta(NEt)F2", "name": "(ethylimido)difluorotantalum", "spins": {"Ta(NEt)F2": "doublet", "Ta(NEt)F2⁺": "singlet", "Ta(NEt)F2⁻": "singlet"}, "in_ωB97M-V_eV": {"adiabatic ionisation energy": 7.97, "adiabatic electron affinity": 1.4}}, {"species": "F", "name": "fluorine atom", "spins": {"F": "doublet", "F⁺": "triplet", "F⁻": "singlet"}, "in_ωB97M-V_eV": {"adiabatic ionisation energy": 17.43, "adiabatic electron affinity": 3.34}}], "thresholds": [{"bond dissociation energy at 0 K": "Ta(NEt)F3 → Ta(NEt)F2 + F", "eV": {"ωB97M-V": 6.48, "PBE0-D3(BJ)": 6.36, "r²SCAN-D4": 6.52, "B2GP-PLYP-D3(BJ)": 6.5, "CCSD(T)": 6.47}, "agreement": "They agree on its sign, and span 0.16 eV (2% of ωB97M-V's).", "of_which_eV": {"zero-point": -0.08, "spin–orbit": 0.04}}, {"dissociative ionisation": "e⁻ + Ta(NEt)F3 → Ta(NEt)F2⁺ + F + 2 e⁻", "eV": {"ωB97M-V": 14.45, "PBE0-D3(BJ)": 14.28, "r²SCAN-D4": 14.41, "B2GP-PLYP-D3(BJ)": 14.35, "CCSD(T)": 14.41}, "agreement": "They agree on its sign, and span 0.17 eV (1% of ωB97M-V's).", "of_which_eV": {"zero-point": -0.05, "spin–orbit": 0.0}, "dissociation_energy_of_Ta(NEt)F3⁺_into_these_in_ωB97M-V_eV": 5.18}, {"dissociative ionisation": "e⁻ + Ta(NEt)F3 → Ta(NEt)F2 + F⁺ + 2 e⁻", "eV": {"ωB97M-V": 23.91, "PBE0-D3(BJ)": 23.79, "r²SCAN-D4": 24.04, "B2GP-PLYP-D3(BJ)": 23.87, "CCSD(T)": 23.8}, "agreement": "They agree on its sign, and span 0.25 eV (1% of ωB97M-V's).", "of_which_eV": {"zero-point": -0.08, "spin–orbit": 0.04}, "dissociation_energy_of_Ta(NEt)F3⁺_into_these_in_ωB97M-V_eV": 14.64}, {"dissociative attachment": "e⁻ + Ta(NEt)F3 → Ta(NEt)F2⁻ + F", "eV": {"ωB97M-V": 5.07, "PBE0-D3(BJ)": 5.1, "r²SCAN-D4": 5.33, "B2GP-PLYP-D3(BJ)": 5.13, "CCSD(T)": 4.99}, "agreement": "They agree on its sign, and span 0.34 eV (7% of ωB97M-V's).", "of_which_eV": {"zero-point": -0.12, "spin–orbit": 0.03}, "dissociation_energy_of_Ta(NEt)F3⁻_into_these_in_ωB97M-V_eV": 5.72}, {"dissociative attachment": "e⁻ + Ta(NEt)F3 → Ta(NEt)F2 + F⁻", "eV": {"ωB97M-V": 3.14, "PBE0-D3(BJ)": 3.14, "r²SCAN-D4": 3.23, "B2GP-PLYP-D3(BJ)": 3.15, "CCSD(T)": 3.13}, "agreement": "They agree on its sign, and span 0.10 eV (3% of ωB97M-V's).", "of_which_eV": {"zero-point": -0.08, "spin–orbit": 0.04}, "dissociation_energy_of_Ta(NEt)F3⁻_into_these_in_ωB97M-V_eV": 3.78}, {"ion pair": "e⁻ + Ta(NEt)F3 → Ta(NEt)F2⁺ + F⁻ + e⁻", "eV": {"ωB97M-V": 11.11, "PBE0-D3(BJ)": 11.06, "r²SCAN-D4": 11.13, "B2GP-PLYP-D3(BJ)": 11.0, "CCSD(T)": 11.07}, "agreement": "They agree on its sign, and span 0.13 eV (1% of ωB97M-V's).", "of_which_eV": {"zero-point": -0.05, "spin–orbit": 0.0}}]}], "notes": ["In ωB97M-V the lowest dissociative ionisation here is e⁻ + Ta(NEt)F3 → TaF3 + NEt⁺ (rearranged) + 2 e⁻, at 12.51 eV. It's the lowest in the other methods too.", "Of the thresholds given, the lowest whose ion keeps its own bonds is e⁻ + Ta(NEt)F3 → TaF3⁺ + NEt + 2 e⁻, at 13.91 eV.", "In ωB97M-V the lowest dissociative attachment here is e⁻ + Ta(NEt)F3 → Ta(NEt)F2 + F⁻, at 3.14 eV. It's the lowest in the other methods too."]}, "structures": [{"species": "Ta(NEt)F3", "spin": "singlet", "in_ωB97X-D3(BJ)": {"parts": [{"part": "Ta", "count": 1, "Hirshfeld_charge_e": 0.93}, {"part": "NEt", "count": 1, "distances_Å": {"Ta–N": 1.747}, "Hirshfeld_charge_e": -0.23}, {"part": "F", "count": 3, "distances_Å": {"Ta–F": 1.886}, "Hirshfeld_charge_e": -0.23}], "angles_degrees": {"F–Ta–F": [110, 111], "F–Ta–N": [108]}, "zero_point_energy_eV": 2.122, "atoms_Å": "Ta 0.000 0.000 0.000; C 1.022 -2.507 -2.926; C -0.171 -1.571 -2.761; N -0.110 -0.852 -1.522; H 1.049 -3.239 -2.116; H 0.958 -3.043 -3.877; H 1.957 -1.943 -2.908; H -1.105 -2.142 -2.793; H -0.203 -0.853 -3.587; F 1.636 -0.454 0.821; F -0.071 1.852 -0.352; F -1.452 -0.533 1.079"}}, {"species": "Ta(NEt)F3⁺", "spin": "doublet", "⟨S²⟩_in_ωB97M-V": 0.76, "starts_relaxed": {"by the learned potential": 24, "by DFT": 3}, "in_ωB97X-D3(BJ)": {"parts": [{"part": "Ta", "count": 1, "Hirshfeld_charge_e": 1.19, "Hirshfeld_spin": 0.12}, {"part": "NEt", "count": 1, "distances_Å": {"Ta–N": 1.862}, "Hirshfeld_charge_e": 0.23, "Hirshfeld_spin": 0.84}, {"part": "F", "count": 3, "distances_Å": {"Ta–F": 1.827}, "Hirshfeld_charge_e": -0.14, "Hirshfeld_spin": 0.02}], "angles_degrees": {"F–Ta–F": [109, 115], "F–Ta–N": [107, 108]}, "zero_point_energy_eV": 2.044, "atoms_Å": "Ta 0.000 0.000 0.000; C -2.169 1.340 -3.257; C -1.905 1.871 -1.860; N -1.092 1.085 -1.047; H -1.236 1.231 -3.812; H -2.812 2.039 -3.794; H -2.671 0.372 -3.214; H -2.832 2.058 -1.278; H -1.454 2.886 -1.854; F 1.460 0.988 0.481; F 0.561 -1.414 -1.023; F -1.015 -0.620 1.385"}}, {"species": "Ta(NEt)F3⁻", "spin": "doublet", "⟨S²⟩_in_ωB97M-V": 0.75, "starts_relaxed": {"by the learned potential": 24, "by DFT": 3}, "in_ωB97X-D3(BJ)": {"parts": [{"part": "Ta", "count": 1, "Hirshfeld_charge_e": 0.5, "Hirshfeld_spin": 0.87}, {"part": "NEt", "count": 1, "distances_Å": {"Ta–N": 1.801}, "Hirshfeld_charge_e": -0.5, "Hirshfeld_spin": 0.03}, {"part": "F", "count": 2, "distances_Å": {"Ta–F": 1.944}, "Hirshfeld_charge_e": -0.32, "Hirshfeld_spin": 0.03}, {"part": "F", "count": 1, "distances_Å": {"Ta–F": 1.983}, "Hirshfeld_charge_e": -0.35, "Hirshfeld_spin": 0.04}], "angles_degrees": {"F–Ta–F": [89, 142], "F–Ta–N": [104, 135]}, "zero_point_energy_eV": 2.06, "atoms_Å": "Ta 0.000 0.000 0.000; C 0.429 -3.749 -1.586; C 0.824 -2.337 -2.029; N 0.569 -1.369 -1.021; H -0.636 -3.779 -1.342; H 0.636 -4.490 -2.369; H 0.984 -4.024 -0.684; H 0.279 -2.097 -2.957; H 1.893 -2.342 -2.300; F 1.540 1.182 0.110; F -1.151 1.590 -0.287; F -1.410 -0.771 1.094"}}], "notes_on_the_results": {"doubts": ["In the reference determinant of CCSD(T), NEt⁻ is a mixture of spins (⟨S²⟩ is 1.16, against 0.75 for a pure doublet), which makes CCSD(T) less sure."]}, "run_times": ["ωB97X-D3(BJ) relaxations of a neutral species, with its vibrations, and its single points in four functionals and with spin–orbit coupling, and its ions at that structure, its Hartree–Fock orbitals and its dipole in small fields, in PySCF, 2 runs (11 to 12 atoms): 968 to 1,025 s each on 8 vCPUs (Intel Xeon).", "CCSD(T) in a quadruple-zeta basis, in PySCF, 5 runs (12 atoms): 555 to 3,319 s each on 32 vCPUs (AMD EPYC, Intel Xeon).", "search over the ions' shapes, conformers and spins, with the learned potential OrbMol-v2, 4 runs (4 to 12 atoms): 24 to 63 s each on 4 vCPUs (AMD EPYC).", "ωB97X-D3(BJ) relaxations of a cation, with its vibrations, and its single points in four functionals and with spin–orbit coupling, in PySCF, 2 runs (11 to 12 atoms): 531 to 1,087 s each on 8 vCPUs (AMD EPYC).", "ωB97X-D3(BJ) relaxations of an anion, with its vibrations, and its single points in four functionals and with spin–orbit coupling, in PySCF, 2 runs (11 to 12 atoms): 957 to 1,388 s each on 8 vCPUs (AMD EPYC).", "ωB97X-D3(BJ) relaxations of a neutral species, with its vibrations, and its single points in four functionals and with spin–orbit coupling, and its ions at that structure, its Hartree–Fock orbitals and its dipole in small fields, in PySCF, 3 runs (1 to 8 atoms): 14 to 429 s each on 4 vCPUs (AMD EPYC).", "CCSD(T) in a quadruple-zeta basis, in PySCF, 12 runs (4 to 11 atoms): 83 to 3,341 s each on 16 vCPUs (AMD EPYC, Intel Xeon).", "ωB97X-D3(BJ) relaxations of a cation, with its vibrations, and its single points in four functionals and with spin–orbit coupling, in PySCF, 4 runs (1 to 8 atoms): 10 to 409 s each on 4 vCPUs (AMD EPYC).", "ωB97X-D3(BJ) relaxations of an anion, with its vibrations, and its single points in four functionals and with spin–orbit coupling, in PySCF, 3 runs (1 to 8 atoms): 13 to 1,131 s each on 4 vCPUs (AMD EPYC, Intel Xeon).", "search over shapes, conformers and spins, with the learned potential OrbMol-v2 (8 atoms): 15 s on 4 vCPUs (AMD EPYC).", "CCSD(T) in a quadruple-zeta basis, in PySCF, 6 runs (1 to 8 atoms): 7 to 192 s each on 4 vCPUs (AMD EPYC)."]}